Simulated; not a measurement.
{"formula": "Ba5P2OS", "space_group": "Cmc2_1", "property": "relaxed structure and formation energy", "method": {"name": "r²SCAN+rVV10", "program": "dft", "known_error": "On compounds with a large volume per atom in our tests, it missed measured formation enthalpies by 0.06 eV per atom and volumes by 1.7% on average. Its competing phases and elements may have used any of our builds. Put on one zero, their energies agreed within 0.13 meV per atom in nine of ten, but about one magnetic run in fifty ended in another state."}, "notes": ["The hull is built from a list of measured and predicted phases of these elements, in the same method. Most of those were relaxed by a learned potential and then loosely by DFT, which in a few left the potential's cell as it was.", "A label such as Ba1 counts that element's sites, in the structure's order.", "The formation energy is relative to bcc Ba, black P (measured enthalpies usually start from red P or else from white P, which lies higher), O₂ molecules and orthorhombic S₈.", "Our list of phases has no other structure of this formula, so none was compared."], "caution": "Some of these results are doubtful; see the notes after them.", "structure": {"cell": {"a": 4.618, "b": 18.741, "c": 12.985}, "sites": [["Ba", "4a", 0, 0.0063, 0], ["Ba", "4a", 0, 0.1347, 0.2245], ["Ba", "4a", 0, 0.1723, 0.5819], ["Ba", "4a", 0, 0.2116, 0.9023], ["Ba", "4a", 0, 0.4626, 0.2554], ["P", "4a", 0, 0.3711, 0.5361], ["P", "4a", 0, 0.3881, 0.9124], ["O", "4a", 0, 0.041, 0.6771], ["S", "4a", 0, 0.2964, 0.2358]], "relaxed_in": "r²SCAN+rVV10", "before_relaxation": {"source": "a calculated one from the Alexandria database", "space_group": "Cmc2_1", "cell": {"a": 4.627, "b": 19.206, "c": 13.249}, "sites": [["Ba", "4a", 0, 0.0073, 0], ["Ba", "4a", 0, 0.1392, 0.2243], ["Ba", "4a", 0, 0.1698, 0.5813], ["Ba", "4a", 0, 0.211, 0.9021], ["Ba", "4a", 0, 0.4625, 0.2559], ["P", "4a", 0, 0.3717, 0.5334], ["P", "4a", 0, 0.3877, 0.9083], ["O", "4a", 0, 0.0433, 0.6735], ["S", "4a", 0, 0.2981, 0.2351]]}}, "values": {"formation_energy_eV_per_atom": -1.85, "energy_above_hull_meV_per_atom": 49, "cohesive_energy_eV_per_atom": 4.53, "band_gap_eV": 0.85, "gap_is_direct": true, "least_direct_gap_eV": 0.85, "density_g_per_cm3": 4.71, "volume_Å3_per_atom": 31.22, "magnetic_order": "none", "dimensions_of_bonding": 3, "is_polar": true, "nearest_neighbours_Å": {"Ba–O": 2.47, "Ba–S": 3.03, "Ba–P": 3.28}, "neighbours": {"Ba1": "1 O at 2.47 Å and 4 P (2 at 3.29 and 2 at 3.40 Å) [BaOP₄ square pyramid]", "Ba2": "1 S at 3.03 Å, 1 O at 3.35 Å and 4 P (2 at 3.37 and 2 at 3.39 Å) [BaSOP₄ octahedron, uneven bonds, angles 80 to 95°]", "Ba3": "1 O at 2.75 Å, 2 S at 3.11 Å, 3 P (2 at 3.38 and 1 at 3.77 Å) and 1 Ba at 3.51 Å [BaOS₂P₃ octahedron, uneven bonds, angles 83 to 103°]", "Ba4": "2 S at 3.17 Å and 3 P (2 at 3.28 and 1 at 3.31 Å) [distorted BaS₂P₃ square pyramid]", "Ba5": "2 O at 2.52 Å (132° apart), 1 S at 3.13 Å, 2 P at 3.46 and 4.03 Å and 8 Ba at 3.97 to 4.12 Å [1 more P at 4.22 Å]", "P1": "8 Ba (6 at 3.28 to 3.37 and 2 at 3.77 to 4.03 Å)", "P2": "8 Ba at 3.31 to 3.46 Å", "O": "5 Ba (4 at 2.47 to 2.75 and 1 at 3.35 Å)", "S": "6 Ba at 3.03 to 3.17 Å"}, "lowest_mixture_of_other_formulas": [{"formula": "Ba4P2S", "space_group": "I-42d", "share_of_atoms": 0.778, "formation_energy_eV_per_atom": -1.633, "structure_is_from": "our own calculations"}, {"formula": "BaO", "space_group": "Fm-3m", "share_of_atoms": 0.222, "formation_energy_eV_per_atom": -2.831, "structure_is_from": "the Materials Project"}], "energy_above_that_mixture_meV_per_atom": 49}, "notes_on_the_results": {"notes": ["DFT reaches this structure both by itself and after a learned potential has taken the relaxation's first steps. No distortion of lower symmetry was looked for, except any that an order of spins or orbitals brings, so the crystal may be unstable against one.", "Through its 2 to 4 P, 0 to 2 O and 0 to 2 S, each Ba shares faces with 0 to 2 Ba, edges with 6 to 11 Ba, and corners with 9 to 14 Ba (Ba–O/P/S–Ba 111 to 178°).", "No moments survive from a start with parallel spins.", "The band gap is direct, at the zone-boundary point k = (0, 1, 0). Here k is in the reciprocal axes of the conventional cell.", "At its size, the gap in r²SCAN+rVV10 is typically 20 to 40% too narrow, by our tests, and can be under half the real one."]}, "run_times": {"relaxation_and_ground_state": ["The learned potential PET-MAD, first guess at the structure, which DFT may not use (18 atoms): 18 s on 4 vCPUs (AMD EPYC).", "r²SCAN+rVV10 single point, 2 runs (18 atoms, 20 k-points, spin-polarised): 44 to 47 s each on 4 vCPUs (AMD EPYC).", "r²SCAN+rVV10 single point (18 atoms, 80 k-points): 16 s on 16 vCPUs (AMD EPYC).", "r²SCAN+rVV10 relaxation, 2 runs (18 atoms): 16 s (20 k-points, 5 steps) and 25 s (40 k-points, 7 steps) on 16 vCPUs (AMD EPYC).", "r²SCAN+rVV10 single point with band energies, 2 runs (18 atoms, 80 k-points): 16 s (bands at 4 k-points) and 28 s (bands at 69 k-points) on 16 vCPUs (AMD EPYC).", "Together these used 34 vCPU-minutes."]}}